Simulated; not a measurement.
{"formula": "Cs2Pb(NO3)2Cl2", "space_group": "I4_1/amd", "property": "Bader charges", "method": {"name": "r²SCAN, with Bader's analysis of the density", "program": "our DFT code", "known_error": "In our tests on over 100 crystals, our DFT code's and VASP's mean charges of an element differed by 0.01 e in the median, and by about 0.3 e at most, in perchlorates, where our DFT code's match a calculation with all the electrons."}, "notes": ["Sites are numbered by element in the order of the structure's list, and are given only where an element's atoms differ by 0.05 e or more.", "A Bader charge is not an oxidation state: in a salt it's usually smaller, and in an alloy it also counts how the atoms share the space.", "Our own script averages the atoms' charges, and gives any maximum of the density on a bond between two like atoms of a non-metal or metalloid to those atoms.", "The values leave out spin–orbit coupling.", "The remaining notes are on the crystal's structure and ground state.", "The gap in r²SCAN is typically 20 to 30% too narrow, by our tests.", "With spin–orbit coupling a gap in r²SCAN is usually too narrow, so it needn't be nearer the real one than the gap without."], "values": {"mean_charges_e": {"Cs": 0.91, "Pb": 1.41, "N": 0.89, "Cl": -0.73, "O": -0.59}, "charges_of_unlike_sites_e": {"O1": -0.55, "O2": -0.61}, "mean_basin_volumes_Å3": {"Cs": 37.6, "Pb": 22.0, "N": 5.4, "Cl": 32.6, "O": 15.8}}, "structure": {"origin_choice": 2, "cell": {"a": 5.714, "c": 32.814}, "sites": [["Cs", "8e", 0, 0.25, 0.3019], ["Pb", "4a", 0, 0.75, 0.125], ["N", "8e", 0, 0.25, 0.7778], ["Cl", "8e", 0, 0.25, 0.1153], ["O", "8e", 0, 0.25, 0.0099], ["O", "16h", 0, 0.0598, 0.7974]], "relaxed_in": "r²SCAN", "starting_structure": "a measured one from the Crystallography Open Database"}, "ground_state": {"method": "r²SCAN", "program": "our DFT code", "energy_above_hull_meV_per_atom": 0, "magnetic_order": "none"}, "run_times": {"this_property": ["Our DFT code, r²SCAN single point with Bader charges (26 atoms, 100 k-points): 13 s on 16 vCPUs (AMD EPYC)."]}}